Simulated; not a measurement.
{"series": "A film of a tetragonal (P4mm) perovskite-type crystal (001), 16 cation planes thick, ending in BO₂ below and AO above, at the polar bulk's lattice, between Rh(001) electrodes", "what_changes": "the film", "about": "These values are gathered from the members' own records, and the series may have further members that aren't given here. A pair of members is compared in the methods that have both. The methods disagree on it if two put it in opposite orders, each by more than any stated margin, and it's otherwise too close to tell if one is within that margin. Signs are counted likewise. A percentage is null where the mean size is within the margin. Agreement between methods doesn't show that they're right.", "quantities": [{"quantity": "the electron barrier at the top electrode, with the polarisation pointing towards it, with HSE06's band edges, in eV", "methods_and_checks": ["Each is a shorted, periodic stack at 0 K, relaxed in r²SCAN+rVV10 in VASP from one domain, with interfaces that the learned potential PET-MAD proposed. The other methods are single points on that structure. The electrodes are strained onto the film, by amounts and in cells that can differ between members. An alloy is one ordered arrangement. A stack with an electrode of pure Fe, Co or Ni has collinear spin, and any other has no spin, even if it's magnetic. A barrier is the distance from the Fermi level to the film's band edge, extrapolated to its outermost cations along the straight line of the electrostatic potential at its middle's atoms, whose slope is the field. In a polar (001) fluorite that line is fitted with a tail from each face, which falls to 31% a plane, so its field is the one that the middle would have without the faces' distortions. The values with HSE06's edges are r²SCAN+rVV10's, moved by HSE06's shift of the edge in the film's bulk, so for one bulk their changes are r²SCAN+rVV10's own. These ideal interfaces miss our marks against measured ones, which are rough, oxidised and full of defects. Our 52 barriers with HSE06's edges are a mean of 0.6 eV (28%) off, counting three that we couldn't calculate as wholly wrong, and their changes between electrodes 0.47 eV (94%), with 71% of signs right. In GaN the Fermi level always came out too near the valence band, by up to 1.2 eV. In our own tests, HSE06 in the whole stack differed from its edges alone by a mean of 0.15 eV, and by up to 0.7 (25%). An electrode twice as thick moved two stacks' barriers by up to 0.07 eV (3%), and Quantum ESPRESSO matched VASP's PBEsol barriers to a mean of 0.01 eV (under 1%). Faces of nearly the same energy can have very different barriers, and the search can miss a lower one. Between HfO₂, Hf₀.₅Zr₀.₅O₂ and ZrO₂ on one electrode, beyond the usual shift between those films, 30% of the barriers differed by over 0.25 eV (14% of their mean), and the worst by 2.5 eV, which can reverse the change on switching. So such a difference may come from the face that was found, and not from the film or electrode."], "members": [{"member": "BaTiO₃", "note": "Its cell has 16 Å², with an electrode strained by up to 4%. Polarised downwards: Its polarisation reversed. It has doubts on a band edge that may pin a lower method.", "HSE06's edges on r²SCAN+rVV10's line-up": 1.19}, {"member": "KNbO₃", "note": "Its cell has 16 Å², with an electrode strained by up to 5%. Polarised downwards: Its polarisation reversed. It has doubts on the k-mesh and carriers that may spill into the film in r²SCAN+rVV10.", "HSE06's edges on r²SCAN+rVV10's line-up": 0.27}, {"member": "PbTiO₃", "note": "Its cell has 15 Å², with an electrode strained by up to 2%. It has doubts on the k-mesh. ", "HSE06's edges on r²SCAN+rVV10's line-up": 1.42}, {"member": "PbZr₀.₅Ti₀.₅O₃", "note": "Its cell has 32 Å², with an electrode strained by up to 6%. It has no rotation axis, so its faces can slide as they relax. ", "HSE06's edges on r²SCAN+rVV10's line-up": 1.56}]}, {"quantity": "the electron barrier at the top electrode, with the polarisation pointing towards it, in eV", "methods_and_checks": ["Each is a shorted, periodic stack at 0 K, relaxed in r²SCAN+rVV10 in VASP from one domain, with interfaces that the learned potential PET-MAD proposed. The other methods are single points on that structure. The electrodes are strained onto the film, by amounts and in cells that can differ between members. An alloy is one ordered arrangement. A stack with an electrode of pure Fe, Co or Ni has collinear spin, and any other has no spin, even if it's magnetic. A barrier is the distance from the Fermi level to the film's band edge, extrapolated to its outermost cations along the straight line of the electrostatic potential at its middle's atoms, whose slope is the field. In a polar (001) fluorite that line is fitted with a tail from each face, which falls to 31% a plane, so its field is the one that the middle would have without the faces' distortions. These ideal interfaces miss our marks against measured ones, which are rough, oxidised and full of defects. Our 52 barriers with HSE06's edges are a mean of 0.6 eV (28%) off, counting three that we couldn't calculate as wholly wrong, and their changes between electrodes 0.47 eV (94%), with 71% of signs right. In GaN the Fermi level always came out too near the valence band, by up to 1.2 eV. In our own tests, HSE06 in the whole stack differed from its edges alone by a mean of 0.15 eV, and by up to 0.7 (25%). An electrode twice as thick moved two stacks' barriers by up to 0.07 eV (3%), and Quantum ESPRESSO matched VASP's PBEsol barriers to a mean of 0.01 eV (under 1%). Faces of nearly the same energy can have very different barriers, and the search can miss a lower one. Between HfO₂, Hf₀.₅Zr₀.₅O₂ and ZrO₂ on one electrode, beyond the usual shift between those films, 30% of the barriers differed by over 0.25 eV (14% of their mean), and the worst by 2.5 eV, which can reverse the change on switching. So such a difference may come from the face that was found, and not from the film or electrode."], "members": [{"member": "BaTiO₃", "note": "Its cell has 16 Å², with an electrode strained by up to 4%. Polarised downwards: Its polarisation reversed. It has doubts on a band edge that may pin a lower method.", "r²SCAN+rVV10": 0.79, "PBEsol": 0.63, "LDA": 0.55, "RPBE": 0.66, "TASK": 0.9}, {"member": "KNbO₃", "note": "Its cell has 16 Å², with an electrode strained by up to 5%. Polarised downwards: Its polarisation reversed. It has doubts on the k-mesh and carriers that may spill into the film in r²SCAN+rVV10.", "r²SCAN+rVV10": 0.05, "PBEsol": -0.08, "LDA": -0.11, "RPBE": -0.06, "TASK": 0.16}, {"member": "PbTiO₃", "note": "Its cell has 15 Å², with an electrode strained by up to 2%. It has doubts on the k-mesh. ", "r²SCAN+rVV10": 0.89, "PBEsol": 0.73, "LDA": 0.66, "RPBE": 0.74, "TASK": 1.03}, {"member": "PbZr₀.₅Ti₀.₅O₃", "note": "Its cell has 32 Å², with an electrode strained by up to 6%. It has no rotation axis, so its faces can slide as they relax. ", "r²SCAN+rVV10": 1.26, "PBEsol": 1.03, "LDA": 0.98, "RPBE": 1.05, "TASK": 1.44}], "agreement": {"margin": 0.05, "all methods": {"on_each_member's_sign": {"agree": 3, "disagree": 1}, "on_each_pair's_order": {"agree": 6, "disagree": 0}}, "PBEsol against r²SCAN+rVV10": {"on_each_member's_sign": {"agree": 3, "disagree": 0, "too_close_to_tell": 1}, "on_each_pair's_order": {"agree": 6, "disagree": 0}, "mean_difference": -0.17, "mean_absolute_difference_as_percent_of_the_mean_size": 22.7, "mean_absolute_difference_in_changes_between_members_as_percent_of_their_mean_size": 8.0}, "LDA against r²SCAN+rVV10": {"on_each_member's_sign": {"agree": 3, "disagree": 0, "too_close_to_tell": 1}, "on_each_pair's_order": {"agree": 6, "disagree": 0}, "mean_difference": -0.228, "mean_absolute_difference_as_percent_of_the_mean_size": 30.4, "mean_absolute_difference_in_changes_between_members_as_percent_of_their_mean_size": 9.9}, "RPBE against r²SCAN+rVV10": {"on_each_member's_sign": {"agree": 3, "disagree": 0, "too_close_to_tell": 1}, "on_each_pair's_order": {"agree": 6, "disagree": 0}, "mean_difference": -0.15, "mean_absolute_difference_as_percent_of_the_mean_size": 20.1, "mean_absolute_difference_in_changes_between_members_as_percent_of_their_mean_size": 8.6}, "TASK against r²SCAN+rVV10": {"on_each_member's_sign": {"agree": 3, "disagree": 0, "too_close_to_tell": 1}, "on_each_pair's_order": {"agree": 6, "disagree": 0}, "mean_difference": 0.135, "mean_absolute_difference_as_percent_of_the_mean_size": 18.1, "mean_absolute_difference_in_changes_between_members_as_percent_of_their_mean_size": 6.4}}}, {"quantity": "the upward polarisation in the film's middle, as a share of the bulk's at the same strain, after relaxing from the upward state", "methods_and_checks": ["Each is a shorted, periodic stack at 0 K, relaxed in r²SCAN+rVV10 in VASP from one domain, with interfaces that the learned potential PET-MAD proposed. The other methods are single points on that structure. The electrodes are strained onto the film, by amounts and in cells that can differ between members. An alloy is one ordered arrangement. A stack with an electrode of pure Fe, Co or Ni has collinear spin, and any other has no spin, even if it's magnetic. The barriers' changes on switching also miss our mark. Eight are a mean of 0.7 eV (130%) from measured ones, which is worse than guessing no change. SrRuO₃'s screening length on BaTiO₃ is 2.1 and 3.4 times two measured ones. An electrode twice as thick moved two stacks' changes by 0.05 eV (14 and 10%). Faces of nearly the same energy can have very different barriers, and the search can miss a lower one. Between HfO₂, Hf₀.₅Zr₀.₅O₂ and ZrO₂ on one electrode, beyond the usual shift between those films, 30% of the barriers differed by over 0.25 eV (14% of their mean), and the worst by 2.5 eV, which can reverse the change on switching. So such a difference may come from the face that was found, and not from the film or electrode."], "members": [{"member": "BaTiO₃", "note": "Its cell has 16 Å², with an electrode strained by up to 4%. Polarised downwards: Its polarisation reversed. It has doubts on a band edge that may pin a lower method.", "r²SCAN+rVV10": 1.07}, {"member": "KNbO₃", "note": "Its cell has 16 Å², with an electrode strained by up to 5%. Polarised downwards: Its polarisation reversed. It has doubts on the k-mesh and carriers that may spill into the film in r²SCAN+rVV10.", "r²SCAN+rVV10": 0.95}, {"member": "PbTiO₃", "note": "Its cell has 15 Å², with an electrode strained by up to 2%. It has doubts on the k-mesh. ", "r²SCAN+rVV10": 1.0}, {"member": "PbZr₀.₅Ti₀.₅O₃", "note": "Its cell has 32 Å², with an electrode strained by up to 6%. It has no rotation axis, so its faces can slide as they relax. ", "r²SCAN+rVV10": 0.98}]}, {"quantity": "the downward polarisation in the film's middle, as a share of the bulk's at the same strain, after relaxing from the downward state", "methods_and_checks": ["Each is a shorted, periodic stack at 0 K, relaxed in r²SCAN+rVV10 in VASP from one domain, with interfaces that the learned potential PET-MAD proposed. The other methods are single points on that structure. The electrodes are strained onto the film, by amounts and in cells that can differ between members. An alloy is one ordered arrangement. A stack with an electrode of pure Fe, Co or Ni has collinear spin, and any other has no spin, even if it's magnetic. The barriers' changes on switching also miss our mark. Eight are a mean of 0.7 eV (130%) from measured ones, which is worse than guessing no change. SrRuO₃'s screening length on BaTiO₃ is 2.1 and 3.4 times two measured ones. An electrode twice as thick moved two stacks' changes by 0.05 eV (14 and 10%). Faces of nearly the same energy can have very different barriers, and the search can miss a lower one. Between HfO₂, Hf₀.₅Zr₀.₅O₂ and ZrO₂ on one electrode, beyond the usual shift between those films, 30% of the barriers differed by over 0.25 eV (14% of their mean), and the worst by 2.5 eV, which can reverse the change on switching. So such a difference may come from the face that was found, and not from the film or electrode."], "members": [{"member": "BaTiO₃", "note": "Its cell has 16 Å², with an electrode strained by up to 4%. Polarised downwards: Its polarisation reversed. It has doubts on a band edge that may pin a lower method.", "r²SCAN+rVV10": -1.06}, {"member": "KNbO₃", "note": "Its cell has 16 Å², with an electrode strained by up to 5%. Polarised downwards: Its polarisation reversed. It has doubts on the k-mesh and carriers that may spill into the film in r²SCAN+rVV10.", "r²SCAN+rVV10": -0.95}, {"member": "PbTiO₃", "note": "Its cell has 15 Å², with an electrode strained by up to 2%. It has doubts on the k-mesh. ", "r²SCAN+rVV10": 0.69}, {"member": "PbZr₀.₅Ti₀.₅O₃", "note": "Its cell has 32 Å², with an electrode strained by up to 6%. It has no rotation axis, so its faces can slide as they relax. ", "r²SCAN+rVV10": 0.97}]}, {"quantity": "the electron barrier at the top electrode, with the polarisation pointing away from it, with HSE06's band edges, in eV", "methods_and_checks": ["Each is a shorted, periodic stack at 0 K, relaxed in r²SCAN+rVV10 in VASP from one domain, with interfaces that the learned potential PET-MAD proposed. The other methods are single points on that structure. The electrodes are strained onto the film, by amounts and in cells that can differ between members. An alloy is one ordered arrangement. A stack with an electrode of pure Fe, Co or Ni has collinear spin, and any other has no spin, even if it's magnetic. A barrier is the distance from the Fermi level to the film's band edge, extrapolated to its outermost cations along the straight line of the electrostatic potential at its middle's atoms, whose slope is the field. In a polar (001) fluorite that line is fitted with a tail from each face, which falls to 31% a plane, so its field is the one that the middle would have without the faces' distortions. The values with HSE06's edges are r²SCAN+rVV10's, moved by HSE06's shift of the edge in the film's bulk, so for one bulk their changes are r²SCAN+rVV10's own. These ideal interfaces miss our marks against measured ones, which are rough, oxidised and full of defects. Our 52 barriers with HSE06's edges are a mean of 0.6 eV (28%) off, counting three that we couldn't calculate as wholly wrong, and their changes between electrodes 0.47 eV (94%), with 71% of signs right. In GaN the Fermi level always came out too near the valence band, by up to 1.2 eV. In our own tests, HSE06 in the whole stack differed from its edges alone by a mean of 0.15 eV, and by up to 0.7 (25%). An electrode twice as thick moved two stacks' barriers by up to 0.07 eV (3%), and Quantum ESPRESSO matched VASP's PBEsol barriers to a mean of 0.01 eV (under 1%). Faces of nearly the same energy can have very different barriers, and the search can miss a lower one. Between HfO₂, Hf₀.₅Zr₀.₅O₂ and ZrO₂ on one electrode, beyond the usual shift between those films, 30% of the barriers differed by over 0.25 eV (14% of their mean), and the worst by 2.5 eV, which can reverse the change on switching. So such a difference may come from the face that was found, and not from the film or electrode."], "members": [{"member": "PbTiO₃", "note": "Its cell has 15 Å², with an electrode strained by up to 2%. It has doubts on the k-mesh. ", "HSE06's edges on r²SCAN+rVV10's line-up": 1.43}, {"member": "PbZr₀.₅Ti₀.₅O₃", "note": "Its cell has 32 Å², with an electrode strained by up to 6%. It has no rotation axis, so its faces can slide as they relax. ", "HSE06's edges on r²SCAN+rVV10's line-up": 1.49}]}, {"quantity": "the electron barrier at the top electrode, with the polarisation pointing away from it, in eV", "methods_and_checks": ["Each is a shorted, periodic stack at 0 K, relaxed in r²SCAN+rVV10 in VASP from one domain, with interfaces that the learned potential PET-MAD proposed. The other methods are single points on that structure. The electrodes are strained onto the film, by amounts and in cells that can differ between members. An alloy is one ordered arrangement. A stack with an electrode of pure Fe, Co or Ni has collinear spin, and any other has no spin, even if it's magnetic. A barrier is the distance from the Fermi level to the film's band edge, extrapolated to its outermost cations along the straight line of the electrostatic potential at its middle's atoms, whose slope is the field. In a polar (001) fluorite that line is fitted with a tail from each face, which falls to 31% a plane, so its field is the one that the middle would have without the faces' distortions. These ideal interfaces miss our marks against measured ones, which are rough, oxidised and full of defects. Our 52 barriers with HSE06's edges are a mean of 0.6 eV (28%) off, counting three that we couldn't calculate as wholly wrong, and their changes between electrodes 0.47 eV (94%), with 71% of signs right. In GaN the Fermi level always came out too near the valence band, by up to 1.2 eV. In our own tests, HSE06 in the whole stack differed from its edges alone by a mean of 0.15 eV, and by up to 0.7 (25%). An electrode twice as thick moved two stacks' barriers by up to 0.07 eV (3%), and Quantum ESPRESSO matched VASP's PBEsol barriers to a mean of 0.01 eV (under 1%). Faces of nearly the same energy can have very different barriers, and the search can miss a lower one. Between HfO₂, Hf₀.₅Zr₀.₅O₂ and ZrO₂ on one electrode, beyond the usual shift between those films, 30% of the barriers differed by over 0.25 eV (14% of their mean), and the worst by 2.5 eV, which can reverse the change on switching. So such a difference may come from the face that was found, and not from the film or electrode."], "members": [{"member": "PbTiO₃", "note": "Its cell has 15 Å², with an electrode strained by up to 2%. It has doubts on the k-mesh. ", "r²SCAN+rVV10": 0.91, "PBEsol": 0.75, "LDA": 0.71, "RPBE": 0.78, "TASK": 1.1}, {"member": "PbZr₀.₅Ti₀.₅O₃", "note": "Its cell has 32 Å², with an electrode strained by up to 6%. It has no rotation axis, so its faces can slide as they relax. ", "r²SCAN+rVV10": 1.18, "PBEsol": 1.02, "LDA": 0.97, "RPBE": 1.05, "TASK": 1.38}], "agreement": {"margin": 0.05, "all methods": {"on_each_member's_sign": {"agree": 2, "disagree": 0}, "on_each_pair's_order": {"agree": 1, "disagree": 0}}, "PBEsol against r²SCAN+rVV10": {"on_each_member's_sign": {"agree": 2, "disagree": 0}, "on_each_pair's_order": {"agree": 1, "disagree": 0}, "mean_difference": -0.16, "mean_absolute_difference_as_percent_of_the_mean_size": 15.3, "mean_absolute_difference_in_changes_between_members_as_percent_of_their_mean_size": 0.0}, "LDA against r²SCAN+rVV10": {"on_each_member's_sign": {"agree": 2, "disagree": 0}, "on_each_pair's_order": {"agree": 1, "disagree": 0}, "mean_difference": -0.205, "mean_absolute_difference_as_percent_of_the_mean_size": 19.6, "mean_absolute_difference_in_changes_between_members_as_percent_of_their_mean_size": 3.7}, "RPBE against r²SCAN+rVV10": {"on_each_member's_sign": {"agree": 2, "disagree": 0}, "on_each_pair's_order": {"agree": 1, "disagree": 0}, "mean_difference": -0.13, "mean_absolute_difference_as_percent_of_the_mean_size": 12.4, "mean_absolute_difference_in_changes_between_members_as_percent_of_their_mean_size": 0.0}, "TASK against r²SCAN+rVV10": {"on_each_member's_sign": {"agree": 2, "disagree": 0}, "on_each_pair's_order": {"agree": 1, "disagree": 0}, "mean_difference": 0.195, "mean_absolute_difference_as_percent_of_the_mean_size": 18.7, "mean_absolute_difference_in_changes_between_members_as_percent_of_their_mean_size": 3.7}}}, {"quantity": "the top electrode's electron barrier with the polarisation pointing away from it, less that with it pointing towards it, in eV", "methods_and_checks": ["Each is a shorted, periodic stack at 0 K, relaxed in r²SCAN+rVV10 in VASP from one domain, with interfaces that the learned potential PET-MAD proposed. The other methods are single points on that structure. The electrodes are strained onto the film, by amounts and in cells that can differ between members. An alloy is one ordered arrangement. A stack with an electrode of pure Fe, Co or Ni has collinear spin, and any other has no spin, even if it's magnetic. A barrier is the distance from the Fermi level to the film's band edge, extrapolated to its outermost cations along the straight line of the electrostatic potential at its middle's atoms, whose slope is the field. In a polar (001) fluorite that line is fitted with a tail from each face, which falls to 31% a plane, so its field is the one that the middle would have without the faces' distortions. A cubic electrode on a perovskite starts from one registry in both polarities, and otherwise each polarity has its own lowest interfaces. A change in their bonding can outweigh the imperfect screening, and reverse the sign. The barriers' changes on switching also miss our mark. Eight are a mean of 0.7 eV (130%) from measured ones, which is worse than guessing no change. SrRuO₃'s screening length on BaTiO₃ is 2.1 and 3.4 times two measured ones. An electrode twice as thick moved two stacks' changes by 0.05 eV (14 and 10%). Faces of nearly the same energy can have very different barriers, and the search can miss a lower one. Between HfO₂, Hf₀.₅Zr₀.₅O₂ and ZrO₂ on one electrode, beyond the usual shift between those films, 30% of the barriers differed by over 0.25 eV (14% of their mean), and the worst by 2.5 eV, which can reverse the change on switching. So such a difference may come from the face that was found, and not from the film or electrode."], "members": [{"member": "PbTiO₃", "note": "Its cell has 15 Å², with an electrode strained by up to 2%. It has doubts on the k-mesh. "}, {"member": "PbZr₀.₅Ti₀.₅O₃", "note": "Its cell has 32 Å², with an electrode strained by up to 6%. It has no rotation axis, so its faces can slide as they relax. ", "RPBE": 0.0, "TASK": -0.06}]}, {"quantity": "the top electrode's effective screening length, in Å", "methods_and_checks": ["Each is a shorted, periodic stack at 0 K, relaxed in r²SCAN+rVV10 in VASP from one domain, with interfaces that the learned potential PET-MAD proposed. The other methods are single points on that structure. The electrodes are strained onto the film, by amounts and in cells that can differ between members. An alloy is one ordered arrangement. A stack with an electrode of pure Fe, Co or Ni has collinear spin, and any other has no spin, even if it's magnetic. A barrier is the distance from the Fermi level to the film's band edge, extrapolated to its outermost cations along the straight line of the electrostatic potential at its middle's atoms, whose slope is the field. In a polar (001) fluorite that line is fitted with a tail from each face, which falls to 31% a plane, so its field is the one that the middle would have without the faces' distortions. The effective screening length is ε₀ times the barrier's change on switching, over the displacement field's. A cubic electrode on a perovskite starts from one registry in both polarities, and otherwise each polarity has its own lowest interfaces. A change in their bonding can outweigh the imperfect screening, and reverse the sign. The barriers' changes on switching also miss our mark. Eight are a mean of 0.7 eV (130%) from measured ones, which is worse than guessing no change. SrRuO₃'s screening length on BaTiO₃ is 2.1 and 3.4 times two measured ones. An electrode twice as thick moved two stacks' changes by 0.05 eV (14 and 10%). Faces of nearly the same energy can have very different barriers, and the search can miss a lower one. Between HfO₂, Hf₀.₅Zr₀.₅O₂ and ZrO₂ on one electrode, beyond the usual shift between those films, 30% of the barriers differed by over 0.25 eV (14% of their mean), and the worst by 2.5 eV, which can reverse the change on switching. So such a difference may come from the face that was found, and not from the film or electrode."], "members": [{"member": "PbTiO₃", "note": "Its cell has 15 Å², with an electrode strained by up to 2%. It has doubts on the k-mesh. "}, {"member": "PbZr₀.₅Ti₀.₅O₃", "note": "Its cell has 32 Å², with an electrode strained by up to 6%. It has no rotation axis, so its faces can slide as they relax. ", "r²SCAN+rVV10": -0.004}]}, {"quantity": "the built-in voltage, as the top's electron barrier less the bottom's at no displacement field, in V", "methods_and_checks": ["Each is a shorted, periodic stack at 0 K, relaxed in r²SCAN+rVV10 in VASP from one domain, with interfaces that the learned potential PET-MAD proposed. The other methods are single points on that structure. The electrodes are strained onto the film, by amounts and in cells that can differ between members. An alloy is one ordered arrangement. A stack with an electrode of pure Fe, Co or Ni has collinear spin, and any other has no spin, even if it's magnetic. A barrier is the distance from the Fermi level to the film's band edge, extrapolated to its outermost cations along the straight line of the electrostatic potential at its middle's atoms, whose slope is the field. In a polar (001) fluorite that line is fitted with a tail from each face, which falls to 31% a plane, so its field is the one that the middle would have without the faces' distortions. The four built-in voltages that we checked against measurements were a mean of 1.3 V (about 190%) off, and two had the wrong sign. Faces of nearly the same energy can have very different barriers, and the search can miss a lower one. Between HfO₂, Hf₀.₅Zr₀.₅O₂ and ZrO₂ on one electrode, beyond the usual shift between those films, 30% of the barriers differed by over 0.25 eV (14% of their mean), and the worst by 2.5 eV, which can reverse the change on switching. So such a difference may come from the face that was found, and not from the film or electrode."], "members": [{"member": "PbTiO₃", "note": "Its cell has 15 Å², with an electrode strained by up to 2%. It has doubts on the k-mesh. "}, {"member": "PbZr₀.₅Ti₀.₅O₃", "note": "Its cell has 32 Å², with an electrode strained by up to 6%. It has no rotation axis, so its faces can slide as they relax. ", "r²SCAN+rVV10": 0.08, "PBEsol": 0.11, "LDA": 0.11, "RPBE": 0.1, "TASK": 0.05}]}, {"quantity": "the energy polarised upwards less downwards, in J/m²", "methods_and_checks": ["Each is a shorted, periodic stack at 0 K, relaxed in r²SCAN+rVV10 in VASP from one domain, with interfaces that the learned potential PET-MAD proposed. The other methods are single points on that structure. The electrodes are strained onto the film, by amounts and in cells that can differ between members. An alloy is one ordered arrangement. A stack with an electrode of pure Fe, Co or Ni has collinear spin, and any other has no spin, even if it's magnetic. These energies have no measured values to be checked against. Faces of nearly the same energy can have very different barriers, and the search can miss a lower one. Between HfO₂, Hf₀.₅Zr₀.₅O₂ and ZrO₂ on one electrode, beyond the usual shift between those films, 30% of the barriers differed by over 0.25 eV (14% of their mean), and the worst by 2.5 eV, which can reverse the change on switching. So such a difference may come from the face that was found, and not from the film or electrode."], "members": [{"member": "PbTiO₃", "note": "Its cell has 15 Å², with an electrode strained by up to 2%. It has doubts on the k-mesh. ", "PBEsol": -0.74, "LDA": -0.24, "RPBE": -2.12}, {"member": "PbZr₀.₅Ti₀.₅O₃", "note": "Its cell has 32 Å², with an electrode strained by up to 6%. It has no rotation axis, so its faces can slide as they relax. ", "r²SCAN+rVV10": -0.82, "PBEsol": -0.72, "LDA": -0.62, "RPBE": -1.01}]}]}